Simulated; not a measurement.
{"formula": "IrCu3Zn4", "space_group": "Pmma", "property": "optical response and colour of a metal", "method": {"name": "r²SCAN", "program": "dft", "known_error": "In our tests on 21 metals, its reflectance near 633 nm missed the measured one by 4 percentage points in the median, but by 19 to 28 in copper, TiN and AuAl₂, and in an earlier test by 38 in VN."}, "notes": ["The spectrum is that of independent particles, without local fields or spin–orbit coupling. The free electrons' damping isn't calculated, but taken as 0.1 eV. The transitions between bands are smeared by 0.1 eV, and their lifetimes, which would smooth peaks and dips, are left out.", "A reflectance is a flat surface's at normal incidence, and the colour is that of its mirror reflection in daylight. They and ε are means over polarisations. The film is free-standing and has that mean ε, and the sunlight is AM1.5G. The sphere is far smaller than the wavelength, and a value for a range is a mean over photon energy.", "r²SCAN puts the filled d bands of Cu too high, so any transitions from them begin too low, in a true metal by some tenths of an eV.", "The lowest plasmon is taken as the first energy at which ε₁ rises through zero with an ε₂ under 2, or under 5 if that zero is sharp. The strongest peak of energy loss can lie far higher. Over 8 eV ε₁ often grazes zero, so the plasmon can be many eV wide, and another zero could have counted. Its energy hasn't been tested against measurement."], "caution": "The crystal's structure or ground state is in some doubt; see the notes after the results.", "structure": {"cell": {"a": 8.552, "b": 5.443, "c": 4.412}, "sites": [["Ir", "2a", 0, 0, 0], ["Cu", "2b", 0, 0.5, 0], ["Cu", "2e", 0.25, 0, 0.3785], ["Cu", "2f", 0.25, 0.5, 0.3747], ["Zn", "4h", 0, 0.2533, 0.5], ["Zn", "4k", 0.25, 0.2539, 0.8838]], "relaxed_in": "r²SCAN", "starting_structure": "a calculated one from the Alexandria database"}, "values": {"unscreened_plasma_energy_of_free_electrons_eV": 5.81, "least_unscreened_plasma_energy_over_polarisations_eV": 4.67, "polarisation_of_plasmon_and_onset": "along c", "lowest_plasmon_eV": 13.5, "interband_onset_eV": null, "reflectance_percent": {"450 nm": 54, "550 nm": 63, "633 nm": 69, "650 nm": 70}, "permittivity_at_633_nm": {"ε1": -12, "ε2": 14}, "interband_ε2": {"0.5 eV": 112, "0.75 eV": 54, "1 eV": 36, "1.25 eV": 27, "1.5 eV": 19, "2 eV": 13, "3 eV": 9.1, "5 eV": 8.5}, "plasmonic_quality_−ε1/ε2_at_633_nm": 0.85, "colour_CIELAB": {"L*": 84, "a*": 2, "b*": 9, "C*": 9}, "sunlight_absorbed_by_an_opaque_piece_percent": 29, "daylight_through_a_10_nm_film_percent": 32, "width_of_hyperbolic_range_eV": 0.0, "absorption_of_a_small_sphere_in_water_um2_per_um3": {"400 to 700 nm": 22, "700 to 1350 nm": 3.5}, "mean_interband_ε2_from_800_to_2500_nm": 43}, "ground_state": {"method": "r²SCAN", "program": "dft", "energy_above_hull_meV_per_atom": 42, "magnetic_order": "none"}, "notes_on_the_results": {"notes": ["The free electrons' plasma energy is 5.81 eV (6.1 along a, 4.7 along b and 6.5 along c). The plasmon is given for light polarised along c, where the crystal conducts best. With the transitions between bands, the lowest plasmon lies at 13.50 eV, where that polarisation's ε₁ rises through zero and ε₂, with the free electrons' part, is 1.5.", "Up to 8 eV, the mean ε₂ of the transitions between bands has a local peak of 9.6 at 4.5 eV. For light polarised along c, the ε₂ of the transitions between bands is already over 1 at 0.3 eV, the lowest energy that is looked at, so no onset is given. A clear window, in which it stays under 1 just above the plasmon, is looked for only where the plasmon lies under 5 eV.", "At 633 nm, by axis, ε is −15 + 11i along a, −5.0 + 18i along b and −16 + 13i along c. Depending on the polarisation, it reflects 75% along a, 58% along b and 75% along c, a contrast of 17 points.", "The absorption of a small sphere of it in water has no strong, clear peak between 0.5 and 5 eV, but rises to 61 μm² per μm³ by 5 eV. The sphere's plasmon needs ε₁ near −3.5 and a small ε₂.", "From 3.50 eV to 4.52 eV, ε₁ is negative for one polarisation and positive for another. But to count as hyperbolic it has to be larger in size than ε₂ in both, and no such range is 0.05 eV wide. Within that stretch it comes nearest at 3.63 eV, where ε is −0.98 + 7.0i along a, 1.2 + 8.2i along b and −1.1 + 8.1i along c.", "The remaining notes are on the crystal's structure and ground state.", "Started from a learned potential's guess instead, DFT relaxes the crystal into another form, with space group P4/mmm and 12.80 Å³ per atom, which is 4 meV per atom lower."]}, "run_times": {"this_property": ["r²SCAN single point with independent-particle optics (16 atoms, 288 k-points, 144-point k-mesh for the optics, 201 bands, k·p interpolation between the k-points): 3.0 min on 4 vCPUs (Intel Xeon)."]}}